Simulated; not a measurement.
{"formula": "Ba2CuF7", "space_group": "C2/c", "property": "spin–orbit splittings at the band edges", "method": {"name": "r²SCAN with spin–orbit coupling", "program": "dft", "known_error": "In our tests on 11 semiconductors with no atom heavier than tellurium, r²SCAN's split-off energies were typically 5% under the measured ones (in Carrier and Wei, arXiv:cond-mat/0403409), while its gaps are usually too narrow, and its spin splittings have had only one test against measurement (Sakano et al., arXiv:1205.3005)."}, "notes": ["The bands, and so the gap, were made self-consistent with spin–orbit coupling, with no atom moved.", "The crystal has an inversion, which with time reversal keeps every level twofold, so no band's spins are split.", "Coordinates of k are in the reciprocal axes of the conventional cell.", "The remaining notes are on the crystal's structure and ground state.", "In our tests on oxides and fluorides of Cu or Ag that is beyond divalent, the gap in r²SCAN was typically 45 to 65% narrower than HSE06's, which may itself be too wide."], "structure": {"cell": {"a": 12.308, "b": 8.178, "c": 8.421, "beta": 131.87}, "sites": [["Ba", "8f", 0.1698, 0.0886, 0.0845], ["Cu", "4e", 0, 0.3724, 0.25], ["F", "4e", 0, 0.1081, 0.25], ["F", "8f", 0.0814, 0.3783, 0.14], ["F", "8f", 0.1308, 0.1762, 0.7474], ["F", "8f", 0.1779, 0.3977, 0.4998]], "relaxed_in": "r²SCAN", "starting_structure": "a calculated one from the Alexandria database"}, "values": {"r²SCAN_gap_without_the_coupling_eV": 1.05, "r²SCAN_gap_with_the_coupling_eV": 1.05, "valence_top_at": "near k = (0, 0.17, 0)", "conduction_bottom_at": "zone-boundary point k = (1, 0, 0)", "valence_spin_splitting_meV": 0, "valence_spin_splitting_coefficient_α_eV_Å": 0, "conduction_spin_splitting_meV": 0, "conduction_spin_splitting_coefficient_α_eV_Å": 0}, "ground_state": {"method": "r²SCAN", "program": "dft", "energy_above_hull_meV_per_atom": 121, "magnetic_order": "none"}, "notes_on_the_results": {"notes": ["Without the coupling, neither edge is a threefold level that lies clear of the other bands, so no split-off energy is given."]}, "run_times": {"this_property": ["r²SCAN+SOC single point with band energies (20 atoms, 3×3×3 k-mesh, with a search for the band edges over many further k-points): 16 s on 16 vCPUs (AMD EPYC)."]}}